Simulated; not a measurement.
{"formula": "CdS", "space_group": "F-43m", "property": "surface energy and band edges", "of": {"face": "(2 1 1)", "terminations": ["CdS, with CdS at 1.20 Å beneath it as cut", "CdS, with CdS at 1.20 Å beneath it as cut"]}, "method": {"name": "r²SCAN on a slab", "program": "dft"}, "notes": ["The cut breaks 9.5 Cd–S (2.55 Å) bonds per nm², for the two new faces together.", "The slab's two sides end in the same planes, but their atoms may lie differently, so its energy and stress are their means, and any pair of numbers has one for each.", "The slab is bare and stoichiometric. A learned potential (PET-OMat) chose its cut.", "The remaining notes are on the crystal's structure and ground state.", "The gap in r²SCAN is typically 20 to 30% too narrow, by our tests."], "caution": "Some of these results are doubtful; see the notes after them.", "values": {"mean_surface_energy_J_per_m2": null, "ionisation_energy_eV": null, "electron_affinity_eV": null}, "structure": {"cell": {"a": 5.878}, "sites": [["Cd", "4a", 0, 0, 0], ["S", "4c", 0.25, 0.25, 0.25]], "relaxed_in": "r²SCAN", "starting_structure": "a measured one from the Crystallography Open Database", "slab": {"atoms": 36, "thickness_A": 21.6, "surface_cell": {"a": 4.16, "b": 10.18, "gamma": 90.0}}}, "ground_state": {"method": "r²SCAN", "program": "dft", "energy_above_hull_meV_per_atom": 0, "magnetic_order": "none"}, "notes_on_the_results": {"notes": ["As cut, the slab has an electric field inside, from a polar cut or from charge that passes between its sides, and it wasn't relaxed. Another termination of this face needn't have one. Such a field tilts a slab's levels, and makes its energy depend on its thickness. So its figures are unreliable, and none is given as a value."], "on_the_method": {"known_error": "None applies, since it gives no value."}}, "run_times": {"this_property": ["The learned potential PET-OMat, first guess at the structure, which DFT may not use (2 atoms): 10 s on 4 vCPUs (AMD EPYC).", "The learned potential PET-OMat, screening and relaxations of candidate slabs, 4 runs (at most 128 atoms): from 25 s (1 face) to 94 s (7 faces) on 16 vCPUs, summing to 3.6 min.", "r²SCAN relaxation in a fixed cell (16 atoms, 12 k-points, cell with vacuum, 3 steps): 77 s on 4 vCPUs (AMD EPYC).", "r²SCAN relaxation in a fixed cell, 3 runs (cell with vacuum, 3 steps): from 19 s (22 atoms, 12 k-points) to 67 s (20 atoms, 9 k-points) on 16 vCPUs, summing to 2.2 min.", "r²SCAN single point, 11 runs: from 3 s (2 atoms, 270 k-points) to 71 s (28 atoms, 16 k-points, cell with vacuum) on 4 vCPUs, summing to 4.5 min.", "r²SCAN single point, 9 runs: from 11 s (2 atoms, 3,822 k-points) to 17 min (72 atoms, 42 k-points, cell with vacuum) on 16 vCPUs, summing to 34 min.", "r²SCAN single point with band energies, 2 runs (cell with vacuum): 89 s (22 atoms, 20 k-points, bands at 33 k-points) and 94 s (28 atoms, 16 k-points, bands at 28 k-points) on 16 vCPUs (Intel Xeon).", "r²SCAN single point with band energies, 2 runs (2 atoms, bands at 1 k-point): 1 s (6×6×6 k-mesh) and 3 s (5×5×5 k-mesh) on 4 vCPUs (AMD EPYC).", "HSE06 single point, 3 runs: from 4 s (2 atoms, 6×6×6 k-mesh) to 2.0 min (16 atoms, 9 k-points, cell with vacuum) on 16 vCPUs, summing to 3.8 min.", "Together these used 13 vCPU-hours.", "These runs were for 5 cuts of its faces together."]}}